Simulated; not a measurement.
{"title": "MeOH breaking the last Si–O back bond of (*O)SiF₃, on amorphous SiO₂ with 4.1 OH per nm² (after 2 HF), at site 1", "sort": "cleavage of the last back bond", "process": "chemical etching, by neutral molecules or atoms in a vacuum, with no ions, light or solvent", "equation": "(*O)SiF₃ + MeOH(g) → *OH + SiF₃(OCH₃)(g)", "notation": "A star marks an atom that is bound to the rest of the solid, a dot a dangling bond, and (g) one molecule or atom in the gas.", "surface": "amorphous SiO₂ with 4.1 OH per nm². On the reacting Si atom, F took the place of OH. The surface had already been through (*O)₃SiF + HF(g) → (*O)₂SiF₂ + *OH. Then came (*O)₂SiF₂ + HF(g) → (*O)SiF₃ + *OH. Each earlier step gave the lowest such product that a search found, whatever its barrier. The values are those of this slab's site 1 alone, and a glass's other sites can differ widely, even with the same formula.", "molecules": ["MeOH, methanol"], "series": [{"series": "A molecule breaks one of a surface atom's bonds (the proton's relay: none; the surface: amorphous SiO₂ with 4.1 OH per nm²; the site: 1; the bond: to *O (a back bond); the atom's end groups: F₃; the atom's bonds to the solid: 1; the earlier steps: 2 × HF)", "what_changes": "the etchant", "here": "MeOH"}, {"series": "A molecule breaks one of a surface atom's bonds (the etchant: MeOH; the proton's relay: none; the atom's end groups: F₃; the atom's bonds to the solid: 1; the earlier steps: 2 × HF; the kind of bond: one to the solid)", "what_changes": "the surface and its site", "here": "amorphous SiO₂ with 4.1 OH per nm²; site 1; (*O)SiF₃; bond to *O (a back bond)"}, {"series": "A molecule breaks one of a surface atom's bonds (the etchant: MeOH; the proton's relay: none; the surface: amorphous SiO₂ with 4.1 OH per nm²; the site: 1; the atom's end groups at first: F; the kind of bond: one to the solid; the earlier steps' gas: HF)", "what_changes": "the number of earlier steps on that atom", "here": "2, (*O)SiF₃, bond to *O (a back bond)"}], "method": {"slab": "The slab was cut from a glass that the learned potential PET-MAD-S 1.6 quenched from the melt, and that r²SCAN+rVV10 relaxed to zero stress. Its lower part is held, and the cut bonds there are capped with H or OH. That potential chose which silanols to condense, and annealed the top, and r²SCAN+rVV10 then chose among several forms. For this record DFT relaxed all but the 34 held atoms of the slab's 104 (Si₂₉H₁₃O₅₉F₃), in a periodic cell of 12.05 by 12.04 Å at 91° (1.45 nm²) that is 30 Å high. The cell's sides and the held atoms' places were set beforehand, with our DFT code, another plane-wave PAW code.", "dft": "Plane-wave PAW DFT in VASP 6.6.1, with a cutoff of 500 eV, the Γ point alone, Gaussian smearing of 0.01 eV and a dipole correction. Each gas is one molecule in a box, at the same cutoff. The PAW datasets are VASP's C_GW_new, F_GW_new, H_GW, O_GW_new and Si, whose projectors are applied in real space on slabs. Structures were converged on r²SCAN+rVV10's own forces, to 0.03 eV/Å unless a doubt says otherwise, by our optimiser, in which a learned potential only chooses the next point. Each energy is then a single point from a fresh start, with its total moment held at a whole number. Where a closed shell on a slab had orbitals that polarise easily, or a narrow gap, a start with opposed moments was tried too, and a triplet if that won, if the gap was narrow or, in r²SCAN+rVV10, if one atom had filled and empty levels close together. A molecule with a small gap was tried at other total moments. Other methods began from r²SCAN+rVV10's moments, and on a slab kept an open shell's total. The lowest state is given, and that search can miss a lower one. The values in HSE06-D3(BJ), rev-vdW-DF2 and RPBE are such single points on r²SCAN+rVV10's structures, and not those methods' own minima or saddles. RPBE has no dispersion term, so can put a state that dispersion binds, as it does a large adsorbed molecule, far too high. Short launches in RPBE start each run, seed its spins, and print the charges of r²SCAN+rVV10's orbitals, which they then hold still. Their energies and forces, of which VASP can warn, aren't used. HSE06's exact exchange is on VASP's coarser grid (PRECFOCK = Fast), which by an estimate puts about 1% of such cases off by 0.02 to 0.05 eV, or over 10% of a small value.", "search": "Paths were searched with the potential PET-MAD (PET-MAD-S 1.6, learned from r²SCAN without spin), with D3(BJ) added. From 1 choice of reacting atoms it relaxed 179 poses with the bonds half made, tried to climb from 26 of them to saddles, and drove the bonds from 16 other starts, and found 38 paths, repeats included. 6 of the lowest paths were then tried in DFT. The record gives one that runs downhill from the gas if there is one, and otherwise the lowest, preferring those without side reactions. Each saddle has a negative curvature in DFT, and was followed down on both sides. A lower path, or another reaction altogether, may exist. Any barrier between the gas and the path's start wasn't searched for in DFT. Beside those counts, a second search from 40 new starts, with another learned potential, offered DFT two further paths. The lowest product was also sought by a second search, from new starts.", "clusters": "A value “on a cluster” is the slab's in HSE06-D3(BJ), plus the named method's less HSE06-D3(BJ)'s on CH7F3O2Si2, which is cut from each structure around the reacting atoms, with H on its 3 cut bonds. A gas is its own cluster. Those runs are PySCF's, all-electron and scalar-relativistic (X2C), with density fitting and no counterpoise correction. The functionals are in x2c-TZVPPall with added diffuse functions, and the VV10 and rVV10 terms are evaluated on densities that were converged without them. CCSD(T) is on restricted Hartree–Fock orbitals in x2c-TZVPPall, with a frozen core, and without the empty natural orbitals that MP2 and HSE06 hardly fill. MP2 adds those orbitals and the step to x2c-QZVPPall with diffuse functions, without extrapolating. Whatever the cluster leaves out, such as most of a molecule's binding by dispersion, stays the hybrid's. As a test of the cut, the change from r²SCAN+rVV10 to HSE06-D3(BJ) in the barrier differs by 0.02 eV between cluster and slab, or 1% of that value. In six steps of deposition, ωB97M-V's values on a cluster lay a mean 0.07 eV (6%) from its values on the whole slab in our DFT code, mostly binding more, and 0.19 eV (25%) for one adsorption.", "zero_point_terms": "They are harmonic, from the vibrations of 12 atoms at and around the reacting bonds, with all the others held. DFT's are from central differences of 0.03 Å, which soften the turning of an X–H, so that a free H₂'s or HF's reads up to about 200i cm⁻¹. "}, "known_errors": ["Where 17 saddles from the same search were set against experiments, mostly for small molecules on silicon and metals, r²SCAN+rVV10's energy from the gas was off by 0.38 eV on average (70% of their mean size), and too low in 16. Against seven measured activation energies of eliminations from silanes, halodisilanes and germanes in the gas, r²SCAN+rVV10 with zero-point terms was off by 0.18 eV on average (8%), and missed our mark on the changes between like reactions (0.28 eV off, or about 100% of their mean size). On those molecules ωB97M-V (7%) and CCSD(T) (5%) met our marks. The highest step of one atom's removal didn't predict the measured activation energies of eight whole etches of Si and SiO₂, and missed our mark. Three of those, all by halogens or their atoms, had a stage for which no path to a stable product was found, and the other five were off by 0.8 eV on average (about 80%). These checks, and any counts of repeated searches, are from calculations in our DFT code, another code. The quickest 26 of 28 steps that were searched afresh in both codes had the same sort of outcome, though in one a search found only a part of the path. Their r²SCAN+rVV10 barriers and other energies differed by a mean 0.018 eV (under 2%), and by at most 0.05 eV but for two reaction energies (0.13 and 0.28 eV), whose searches probably found different products. The other 2 weren't compared.", "In a random 44 steps with a whole barrier, a harder search from another seed moved that by a mean 0.04 eV (3%), and lowered no highest saddle by over 0.05 eV, but in two it found only a barrier 0.3 or 0.5 eV (5 or 48%) higher. Of eight with a partial or stray path, it lowered one by 1.05 eV (75% of those barriers' mean). Of 11 with no barrier, it gave a saddle in one. ", "Energies are electronic ones, extrapolated to no smearing, with no zero-point, thermal or entropy terms and no spin–orbit coupling. They hold for this slab and coverage, and the slab's size wasn't varied for this case.", "A surface that earlier steps prepared may not be in its lowest form. "], "doubts": ["This is one patch of 1.5 nm² of one glass, whose sites differ from each other and from other patches'. It has strained small rings, and hollows about 5 Å deep."], "reacting_bonds": {"mechanism_searched": "The reacting Si atom gains OCH₃, and the O atom from which it parts gains H.", "site_and_mechanism": "directly", "bonds_to_form": ["Si74–O106", "O78–H110"], "bonds_to_break": ["O106–H110", "Si74–O78"]}, "outcome": "Two saddles were found on the path.", "values": [{"quantity": "barrier", "definition": "The energy of saddle 1 less that of the adsorbed complex. It's the path's largest rise from a minimum to a later saddle. The path itself starts 0.04 eV above the latter, and no barrier between those two was calculated.", "eV": {"r²SCAN+rVV10": 1.21, "CCSD(T) on a cluster": 1.35, "HSE06-D3(BJ)": 1.21, "rev-vdW-DF2": 1.14, "RPBE": 1.08, "ωB97M-V on a cluster": 1.31}, "agreement": "The slab's 3 methods with dispersion span 0.07 eV, or 6% of r²SCAN+rVV10's value.", "zero_point_term_to_add_eV": {"r²SCAN+rVV10": -0.15}}, {"quantity": "saddle's energy from the gas", "definition": "The energy of saddle 1 less that of the reactants apart. It's negative where the saddle lies below the gas's level.", "eV": {"r²SCAN+rVV10": 0.44, "CCSD(T) on a cluster": 0.69, "HSE06-D3(BJ)": 0.56, "rev-vdW-DF2": 0.44, "RPBE": 1.07, "ωB97M-V on a cluster": 0.57}, "agreement": "The slab's 3 methods with dispersion agree on the sign, and span 0.12 eV, or 27% of r²SCAN+rVV10's value. RPBE, without dispersion, has the same sign as r²SCAN+rVV10.", "zero_point_term_to_add_eV": {"r²SCAN+rVV10": -0.05}}, {"quantity": "reverse barrier", "definition": "The energy of saddle 1 less that of the path's end. It's the largest such rise on the way back from the path's end.", "eV": {"r²SCAN+rVV10": 0.78, "CCSD(T) on a cluster": 1.01, "HSE06-D3(BJ)": 0.89, "rev-vdW-DF2": 0.78, "RPBE": 1.15, "ωB97M-V on a cluster": 0.91}, "agreement": "The slab's 3 methods with dispersion span 0.11 eV, or 14% of r²SCAN+rVV10's value.", "zero_point_term_to_add_eV": {"r²SCAN+rVV10": -0.09}}, {"quantity": "adsorption energy", "definition": "The energy of the adsorbed complex less that of the reactants apart. It's negative where the gas binds, before it reacts. Only places near the reacting sites were searched.", "eV": {"r²SCAN+rVV10": -0.77, "CCSD(T) on a cluster": -0.65, "HSE06-D3(BJ)": -0.65, "rev-vdW-DF2": -0.69, "RPBE": -0.01, "ωB97M-V on a cluster": -0.73}, "agreement": "The slab's 3 methods with dispersion agree on the sign, and span 0.12 eV, or 16% of r²SCAN+rVV10's value.", "zero_point_term_to_add_eV": {"r²SCAN+rVV10": 0.1}}, {"quantity": "reaction energy", "definition": "The energy of the products apart less that of the reactants apart. It's negative where the step releases energy. The surface after was relaxed from this path's end, and may not be in its lowest form.", "eV": {"r²SCAN+rVV10": 0.35, "CCSD(T) on a cluster": 0.34, "HSE06-D3(BJ)": 0.34, "rev-vdW-DF2": 0.28, "RPBE": 0.02, "ωB97M-V on a cluster": 0.32}, "agreement": "The slab's 3 methods with dispersion agree on the sign, and span 0.07 eV, or 20% of r²SCAN+rVV10's value.", "zero_point_term_to_add_eV": {"r²SCAN+rVV10": 0.02}}, {"quantity": "reaction energy to the lowest product found", "definition": "The same equation's energy, to the lowest product of a separate search over sites and conformers, which a learned potential proposed and DFT relaxed. No path to that product was calculated. This case's series take this value. Its route or site: directly. In it O78 is bonded to H110 and Si71; H110 is bonded to O78.", "eV": {"r²SCAN+rVV10": 0.12, "HSE06-D3(BJ)": 0.14, "rev-vdW-DF2": 0.04, "RPBE": -0.12}, "agreement": "The slab's 3 methods with dispersion agree on the sign, and span 0.10 eV, or 83% of r²SCAN+rVV10's value. RPBE, without dispersion, has the opposite sign to r²SCAN+rVV10."}, {"quantity": "reaction energy before anything leaves", "definition": "The energy of the path's end less that of the reactants apart.", "eV": {"r²SCAN+rVV10": -0.33, "CCSD(T) on a cluster": -0.31, "HSE06-D3(BJ)": -0.33, "rev-vdW-DF2": -0.34, "RPBE": -0.08, "ωB97M-V on a cluster": -0.34}, "agreement": "The slab's 3 methods with dispersion agree on the sign, and span 0.01 eV, or 3% of r²SCAN+rVV10's value. RPBE, without dispersion, has the same sign as r²SCAN+rVV10.", "zero_point_term_to_add_eV": {"r²SCAN+rVV10": 0.04}}, {"quantity": "desorption energy of what leaves", "definition": "The energy of the products apart less that of the path's end. It includes the surface's relaxation afterwards, and no barrier to it was searched for. In r²SCAN+rVV10 its surface after the step lies 0.23 eV above the lowest product found, so a better way to the gas may need up to that much less.", "eV": {"r²SCAN+rVV10": 0.68, "CCSD(T) on a cluster": 0.66, "HSE06-D3(BJ)": 0.66, "rev-vdW-DF2": 0.61, "RPBE": 0.1, "ωB97M-V on a cluster": 0.66}, "agreement": "The slab's 3 methods with dispersion agree on the sign, and span 0.07 eV, or 10% of r²SCAN+rVV10's value. RPBE, without dispersion, has the same sign as r²SCAN+rVV10.", "zero_point_term_to_add_eV": {"r²SCAN+rVV10": -0.02}}], "rate_constants": {"about": "log₁₀ of rates in s⁻¹ over one saddle at one site, by harmonic transition-state theory. Each takes its method's energies, and r²SCAN+rVV10's quantum vibrations of the atoms that the zero-point terms cover, with those under 50 cm⁻¹ raised to that. The spread is that of the methods with dispersion. It isn't the whole error, since tunnelling, other paths, anharmonic motion and the other atoms' entropy are left out. None is given where a barrier is too low for the theory, or from a molecule that the method binds by under 3kT. They haven't been checked against measurements, and aren't rates of growth or etching.", "tables": [{"of": "From the gas over saddle 1. It's for a free site and an ideal gas at 1 Torr, and holds while adsorbed molecules mostly desorb again. None is given where they would mostly fill the site.", "rates": [{"celsius": 25, "log10_per_second": {"r²SCAN+rVV10": -5.8, "CCSD(T) on a cluster": -10.1, "HSE06-D3(BJ)": -7.8, "rev-vdW-DF2": -5.8, "RPBE": -16.4, "ωB97M-V on a cluster": -8.0}, "spread_in_decades": 4.3}, {"celsius": 250, "log10_per_second": {"r²SCAN+rVV10": -2.9, "CCSD(T) on a cluster": -5.3, "HSE06-D3(BJ)": -4.0, "rev-vdW-DF2": -2.9, "RPBE": -8.9, "ωB97M-V on a cluster": -4.2}, "spread_in_decades": 2.4}, {"celsius": 600, "log10_per_second": {"r²SCAN+rVV10": -1.2, "CCSD(T) on a cluster": -2.6, "HSE06-D3(BJ)": -1.8, "rev-vdW-DF2": -1.1, "RPBE": -4.8, "ωB97M-V on a cluster": -1.9}, "spread_in_decades": 1.5}]}, {"of": "From the adsorbed complex over saddle 1. The molecule can desorb instead, so this doesn't rank gases by how readily they react.", "rates": [{"celsius": 25, "log10_per_second": {"r²SCAN+rVV10": -4.9, "CCSD(T) on a cluster": -7.1, "HSE06-D3(BJ)": -4.9, "rev-vdW-DF2": -3.6, "RPBE": null, "ωB97M-V on a cluster": -6.5}, "spread_in_decades": 3.5}, {"celsius": 250, "log10_per_second": {"r²SCAN+rVV10": 3.1, "CCSD(T) on a cluster": 1.8, "HSE06-D3(BJ)": 3.0, "rev-vdW-DF2": 3.8, "RPBE": null, "ωB97M-V on a cluster": 2.2}, "spread_in_decades": 2.0}, {"celsius": 600, "log10_per_second": {"r²SCAN+rVV10": 7.3, "CCSD(T) on a cluster": 6.6, "HSE06-D3(BJ)": 7.3, "rev-vdW-DF2": 7.8, "RPBE": null, "ωB97M-V on a cluster": 6.8}, "spread_in_decades": 1.2}]}, {"of": "Backwards from the path's end over saddle 1. The molecule can desorb instead, so this doesn't rank gases by how readily they react.", "rates": [{"celsius": 25, "log10_per_second": {"r²SCAN+rVV10": 0.0, "CCSD(T) on a cluster": -3.9, "HSE06-D3(BJ)": -1.8, "rev-vdW-DF2": 0.0, "RPBE": null, "ωB97M-V on a cluster": -2.2}, "spread_in_decades": 3.9}, {"celsius": 250, "log10_per_second": {"r²SCAN+rVV10": 4.9, "CCSD(T) on a cluster": 2.7, "HSE06-D3(BJ)": 3.9, "rev-vdW-DF2": 4.9, "RPBE": null, "ωB97M-V on a cluster": 3.6}, "spread_in_decades": 2.2}, {"celsius": 600, "log10_per_second": {"r²SCAN+rVV10": 7.5, "CCSD(T) on a cluster": 6.2, "HSE06-D3(BJ)": 6.9, "rev-vdW-DF2": 7.5, "RPBE": null, "ωB97M-V on a cluster": 6.8}, "spread_in_decades": 1.3}]}]}, "notes": ["Where two minima follow each other on the path, the saddle between them wasn't located. They can differ in conformation or in bonding."], "states": {"about": "All of these are r²SCAN+rVV10's, unless a key names another method. An atom's number is its place in the cell, and a bonded neighbour is any atom within about 1.3 times the sum of the covalent radii, which at a saddle can be a mere contact. Energies count from the surface before the step, with any arriving gas far away. An imaginary wavenumber is from DFT's curvature along a direction that the optimiser's model gave, so its size is roughly a lower limit. Stiff vibrations are the harmonic ones above 1300 cm⁻¹, of the atoms around the reacting bonds alone. A slab's gap and edges are those of the whole thin slab at its k-points, surface states and underside included, so they aren't the material's own. Where a molecule has no bound empty level, its LUMO is a state of its box. The dipole is the whole cell's, and is positive where its positive end is on top. Bader's charges are from VASP's smooth valence density, in basins that critic2 found, and in tests lay up to 0.23 e from those of our DFT code (about 6% of Si's, and 10% of H's). ", "in_order": [{"state": "the surface before the step", "is": "a minimum", "lengths_Å": {"Si74–O78": 1.6}, "bonded_neighbours_Å": {"Si74": "F100 1.56, F103 1.57, F101 1.57, O78 1.60", "O78": "Si74 1.60, Si71 1.63"}, "bader_charges_e": {"Si74": 3.28, "O78": -1.62}, "gap_eV": {"r²SCAN+rVV10": 6.43, "HSE06-D3(BJ)": 7.52}, "band_edges_from_the_vacuum_eV": {"r²SCAN+rVV10": {"highest_filled": -8.19, "lowest_empty": -1.76}, "HSE06-D3(BJ)": {"highest_filled": -9.15, "lowest_empty": -1.63}}, "dipole_e_Å": -0.35, "angles_deg": {"Si74–O78–Si71": 142}}, {"state": "the arriving gas", "is": "a molecule of CH₄O", "lengths_Å": {"O106–H110": 0.96}, "stiff_vibrations_per_cm": [1369, 1464, 1487, 1501, 2985, 3039, 3116, 3801], "bonded_neighbours_Å": {"O106": "H110 0.96, C105 1.42", "H110": "O106 0.96"}, "bader_charges_e": {"O106": -1.17, "H110": 0.61}, "homo_lumo_gap_eV": {"r²SCAN+rVV10": 6.37, "HSE06-D3(BJ)": 7.04}}, {"state": "the adsorbed complex", "is": "a minimum off the path, the lowest that was found with the gas whole, which may lie at another site", "energy_eV": -0.77, "lengths_Å": {"O106–H110": 0.99, "O106–Si74": 1.92, "H110–O77": 1.72}, "stiff_vibrations_per_cm": [1460, 1469, 1487, 1510, 3052, 3144, 3173, 3232], "bonded_neighbours_Å": {"Si74": "F101 1.58, F100 1.61, F103 1.66, O78 1.63, O106 1.92", "O77": "H104 0.98, Si69 1.63", "O106": "H110 0.99, C105 1.45, Si74 1.92", "H110": "O106 0.99"}, "bader_charges_e": {"Si74": 3.29, "O77": -1.5, "O106": -1.27, "H110": 0.68, "sum over the atoms from the gas": 0.03}, "gap_eV": {"r²SCAN+rVV10": 6.43, "HSE06-D3(BJ)": 7.6}, "dipole_e_Å": -0.35}, {"state": "the path's start", "is": "a minimum", "energy_eV": -0.73, "lengths_Å": {"Si74–O106": 1.91, "O78–H110": 2.23, "O106–H110": 1.0, "Si74–O78": 1.62}}, {"state": "saddle 1", "is": "a saddle", "energy_eV": 0.44, "lengths_Å": {"Si74–O106": 1.73, "O78–H110": 1.15, "O106–H110": 1.33, "Si74–O78": 1.76}, "angles_deg": {"H110–O106–Si74": 81, "O78–Si74–O106": 75, "O106–H110–O78": 119, "Si74–O78–H110": 85}, "imaginary_wavenumber_per_cm": 1090, "stiff_vibrations_per_cm": [1470, 1483, 1491, 1994, 3032, 3116, 3130], "bonded_neighbours_Å": {"Si74": "F101 1.58, F100 1.62, F103 1.67, O106 1.73, O78 1.76", "O78": "H110 1.15, Si71 1.66, Si74 1.76", "O106": "C105 1.42, Si74 1.73", "H110": "O78 1.15"}, "bader_charges_e": {"Si74": 3.28, "O78": -1.56, "O106": -1.34, "H110": 0.69}, "gap_eV": {"r²SCAN+rVV10": 5.91, "HSE06-D3(BJ)": 7.01}, "dipole_e_Å": -0.42}, {"state": "intermediate 1", "is": "a minimum", "energy_eV": -0.28, "lengths_Å": {"Si74–O106": 1.62, "O78–H110": 1.0, "O106–H110": 2.21, "Si74–O78": 1.98}}, {"state": "intermediate 2", "is": "a minimum", "energy_eV": -0.25, "lengths_Å": {"Si74–O106": 1.62, "O78–H110": 1.0, "O106–H110": 2.24, "Si74–O78": 1.99}}, {"state": "saddle 2", "is": "a saddle", "energy_eV": -0.17, "lengths_Å": {"Si74–O106": 1.63, "O78–H110": 0.99, "O106–H110": 2.35, "Si74–O78": 2.06}, "angles_deg": {"H110–O106–Si74": 79, "O78–Si74–O106": 82, "O106–H110–O78": 83, "Si74–O78–H110": 111}, "stiff_vibrations_per_cm": [1467, 1487, 1500, 3023, 3099, 3133, 3199], "bonded_neighbours_Å": {"Si74": "F101 1.58, F100 1.62, F103 1.62, O106 1.63, O78 2.06", "O78": "H110 0.99, Si71 1.65, Si74 2.06", "O106": "C105 1.44, Si74 1.63", "H110": "O78 0.99"}, "bader_charges_e": {"Si74": 3.27, "O78": -1.53, "O106": -1.38, "H110": 0.72}, "gap_eV": {"r²SCAN+rVV10": 6.13, "HSE06-D3(BJ)": 7.21}, "dipole_e_Å": -0.64}, {"state": "intermediate 3", "is": "a minimum", "energy_eV": -0.33, "lengths_Å": {"Si74–O106": 1.6, "O78–H110": 0.98, "O106–H110": 3.51, "Si74–O78": 3.13}}, {"state": "the path's end", "is": "a minimum", "energy_eV": -0.33, "lengths_Å": {"Si74–O106": 1.6, "O78–H110": 0.98, "O106–H110": 4.12, "Si74–O78": 3.84}, "stiff_vibrations_per_cm": [1468, 1487, 1490, 3052, 3150, 3168, 3463], "bonded_neighbours_Å": {"Si74": "F100 1.57, F101 1.57, F103 1.57, O106 1.60", "O78": "H110 0.98, Si71 1.61", "O106": "C105 1.46, Si74 1.60", "H110": "O78 0.98"}, "bader_charges_e": {"Si74": 3.27, "O78": -1.52, "O106": -1.39, "H110": 0.72}, "gap_eV": {"r²SCAN+rVV10": 6.08, "HSE06-D3(BJ)": 7.16}, "dipole_e_Å": 0.0}, {"state": "the surface after the step", "is": "a minimum", "lengths_Å": {"O78–H110": 0.98}, "stiff_vibrations_per_cm": [3517], "bonded_neighbours_Å": {"O78": "H110 0.98, Si71 1.61", "H110": "O78 0.98"}, "bader_charges_e": {"O78": -1.5, "H110": 0.69}, "gap_eV": {"r²SCAN+rVV10": 6.08, "HSE06-D3(BJ)": 7.15}, "band_edges_from_the_vacuum_eV": {"r²SCAN+rVV10": {"highest_filled": -7.67, "lowest_empty": -1.59}, "HSE06-D3(BJ)": {"highest_filled": -8.62, "lowest_empty": -1.48}}, "dipole_e_Å": -0.18}, {"state": "the leaving gas", "is": "a molecule of SiCH₃OF₃", "lengths_Å": {"Si74–O106": 1.6}, "stiff_vibrations_per_cm": [1479, 1491, 1498, 3018, 3091, 3130], "bonded_neighbours_Å": {"Si74": "F103 1.56, F100 1.57, F101 1.57, O106 1.60", "O106": "C105 1.43, Si74 1.60"}, "bader_charges_e": {"Si74": 3.28, "O106": -1.39}, "homo_lumo_gap_eV": {"r²SCAN+rVV10": 7.73, "HSE06-D3(BJ)": 8.41}}]}, "structures": {"about": "Positions in Å of the reacting groups and the atoms that hold them, with the vacuum along +z. The minima and saddles are r²SCAN+rVV10's. The slab is periodic in its plane, so two bonded atoms may be printed a cell apart.", "the path's start": "Si71 10.93 0.47 14.56; Si74 9.49 1.54 17.01; O78 9.90 0.53 15.81; F100 8.29 2.63 16.91; F101 9.95 1.29 18.50; F103 10.64 2.68 16.66; C105 6.92 0.49 18.07; O106 8.11 0.25 17.29; H107 6.24 1.15 17.52; H108 6.45 -0.47 18.27; H109 7.24 0.96 19.00; H110 7.89 -0.21 16.43", "saddle 1": "Si71 10.85 0.41 14.53; Si74 9.42 1.66 17.02; O78 9.72 0.48 15.74; F100 8.30 2.82 17.16; F101 10.30 1.52 18.33; F103 10.45 2.70 16.24; C105 7.02 0.38 17.96; O106 8.30 0.37 17.34; H107 6.36 1.10 17.47; H108 6.60 -0.62 17.86; H109 7.14 0.63 19.01; H110 8.83 -0.08 16.20", "saddle 2": "Si71 10.82 0.44 14.57; Si74 9.49 1.98 17.19; O78 9.65 0.53 15.73; F100 9.43 3.20 18.25; F101 10.00 0.85 18.16; F103 10.63 2.68 16.28; C105 6.82 2.35 17.49; O106 7.95 2.03 16.65; H107 5.97 2.49 16.82; H108 6.62 1.52 18.16; H109 7.01 3.25 18.07; H110 8.76 0.15 15.50", "the path's end": "Si71 10.74 0.32 14.59; Si74 10.16 3.20 18.18; O78 9.58 0.31 15.71; F100 10.00 2.42 19.53; F101 11.26 2.46 17.33; F103 10.72 4.64 18.47; C105 7.68 2.38 17.46; O106 8.75 3.37 17.43; H107 6.85 2.80 16.90; H108 8.02 1.46 16.97; H109 7.39 2.20 18.49; H110 8.83 -0.28 15.53"}, "run_times": ["search for the lowest product with the learned potential PET-MAD and D3(BJ), 3 runs (102 to 110 atoms): 520 to 700 s each on 16 vCPUs (AMD EPYC).", "relaxations with the learned potential PET-MAD and D3(BJ) (104 atoms): 685 s on 8 vCPUs (Intel Xeon).", "search for the step's paths with the learned potential PET-MAD and D3(BJ) (110 atoms): 3,196 s on 16 vCPUs (AMD EPYC).", "starts for a second search with the learned potential PET-MAD and D3(BJ) (110 atoms): 474 s on 8 vCPUs (AMD EPYC).", "searches for saddles and their ends with a learned potential, and not DFT (110 atoms): 108 s on one shared H100.", "single points on a second search's paths with the learned potential PET-MAD and D3(BJ) (110 atoms): 373 s on 4 vCPUs (AMD EPYC).", "first guesses at the step's saddles with the learned potential PET-MAD and D3(BJ) (110 atoms): 402 s on 16 vCPUs (AMD EPYC).", "relaxations with a learned potential, and not DFT (101 atoms): 49 s on one shared H100.", "checks of the proposed structures with the learned potential PET-MAD and D3(BJ) (110 atoms): 99 s on 8 vCPUs (AMD EPYC).", "single points of a molecule or a capped cluster in HSE06-D3(BJ), ωB97M-V, r²SCAN+rVV10, in a triple-zeta basis, in PySCF, 8 runs (6 to 15 atoms): 30 to 109 s each on 8 vCPUs (AMD EPYC).", "CCSD(T) of a molecule or a capped cluster in a triple-zeta basis, with MP2 in a quadruple-zeta one, in PySCF, 4 runs (6 to 9 atoms): 15 to 102 s each on 8 vCPUs (AMD EPYC).", "CCSD(T) of a molecule or a capped cluster in a triple-zeta basis, with MP2 in a quadruple-zeta one, in PySCF, 4 runs (15 atoms): 313 to 444 s each on 16 vCPUs (AMD EPYC, Intel Xeon)."]}